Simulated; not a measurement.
{"formula": "In3AlAs4", "space_group": "P-43m", "property": "a dopant's or impurity's charge states, levels and formation energy", "of": {"defect": "Mg on In's site"}, "series": ["Guests on In's site in In3AlAs4 (P-43m)", "Mg on In's site in different crystals"], "results": {"r²SCAN+rVV10": {"method": {"name": "r²SCAN+rVV10 supercell at one k-point, searched from several starting structures in PBEsol, corrected for its size, and set against HSE06's band edges, with the energies of the states that are stable or nearly so from a larger supercell of 96 atoms at four k-points", "program": "VASP 6.6.1 for the supercells and the alignment of the band edges, and our DFT code for the host's permittivities, gap in HSE06 and competing phases, with our own scripts for the search, the relaxations and the size correction", "known_error": "As it's run here, 23 levels of single acceptors were 0.20 eV from measured ones on average, or 48% of their mean depth, and mostly too deep. It gave no value for 1 more, which may be the harder ones. The tests of the method as it's run here weren't blind: the calculation, and our rules for which values count, were refined after results on those cases had been seen, though nothing was fitted to them. With earlier builds and no larger supercell, a blind test missed our pass mark on 15 acceptors, whose depths were 0.20 eV from measured ones on average (75% of the mean depth), and mostly too large. Formation energies were checked only for 8 interstitial 3d metals in Si, and were 0.43 eV (16%) from measured ones on average, and mostly too low.", "formation_energies": "They are VASP's, all raised by 0.02 eV, which is our DFT code's difference from it on single points at a charge of −1, each with its own elements. That is because VASP's PAW files here are lighter."}, "values": {"host_band_gap_in_HSE06_eV": 1.04, "stable_charges": [0, -1], "transition_levels": [{"charges": "0/-1", "rests_on": "a hydrogen-like model with r²SCAN's band mass", "above_valence_band_eV": 0.04, "below_conduction_band_eV": 0.99, "kind": "shallow acceptor"}], "formation_energy_with_fermi_level_at_valence_band_top_eV": {"0": 0.96, "-1": 1.0}, "formation_energy_with_fermi_level_in_mid_gap_eV": 0.49, "growth_for_these_energies": {"favours_the_defect": "most", "chemical_potentials_from_elements_at_0_K_eV": {"Mg": -1.26, "In": -0.66}, "in_equilibrium_with": ["the phases into which the crystal would decompose, in its place", "solid MgAs₄ from the Materials Project", "solid InAs from the Materials Project", "solid Mg₃As₂ from the Materials Project"]}}, "bader_charges": {"method": "Bader's partition of r²SCAN+rVV10's density in our DFT code, on VASP's structures and spins, in units of e. They are usually much smaller than formal charges.", "by_the_cell's_charge": {"−1": {"guest": 1.59, "atom_that_it_replaces": 0.84, "nearest_neighbours": [{"element": "As", "count": 4, "mean_charge": -1.42, "in_the_perfect_crystal": -1.15}]}}}, "second_code": {"method": "Our DFT code repeated the stable states in r²SCAN+rVV10 as single points on VASP's structures and spins, with its own PAW files and its own energies of the elements. It then searched each for a lower electronic state, with the spin free and the atoms held. The structures, the band edges, any change in a larger supercell and any hydrogen-like estimate are taken from the first calculation, so those aren't checked.", "formation_energy_from_the_elements_in_mid_gap": {"VASP_eV": -0.13, "dft_eV": -0.11, "difference_as_percent": 15.7}, "search_by_charge": {"−1": "It found no state more than 0.05 eV lower."}}}, "HSE06": {"method": {"name": "HSE06 supercell at one k-point, with the atoms relaxed from where r²SCAN+rVV10 left them after a search in PBEsol, and corrected for its size, with r²SCAN+rVV10's changes of energy in a larger supercell of 96 atoms at four k-points", "program": "Our DFT code, after the semilocal runs in VASP 6.6.1, with our own scripts for the search, the relaxations and the size correction", "known_error": "As it's run here, 22 levels of single acceptors were 0.12 eV from measured ones on average, or 29% of their mean depth. It gave no value for 2 more, which may be the harder ones. The tests of the method as it's run here weren't blind: the calculation, and our rules for which values count, were refined after results on those cases had been seen, though nothing was fitted to them."}, "values": {"host_band_gap_eV": 1.04, "stable_charges": [0, -1], "transition_levels": [{"charges": "0/-1", "rests_on": "a hydrogen-like model with r²SCAN's band mass", "above_valence_band_eV": 0.04, "below_conduction_band_eV": 0.99, "kind": "shallow acceptor"}]}}, "DD-RSH-CAM": {"method": {"name": "DD-RSH-CAM supercell at one k-point, with the atoms relaxed from where r²SCAN+rVV10 left them after a search in PBEsol, and corrected for its size, with r²SCAN+rVV10's changes of energy in a larger supercell of 96 atoms at four k-points", "program": "Our DFT code, after the semilocal runs in VASP 6.6.1, with our own scripts for the search, the relaxations and the size correction", "known_error": "As it's run here, 20 levels of single acceptors were 0.53 eV from measured ones on average, or 122% of their mean depth, and mostly too deep. We count that as a miss. It gave no value for 4 more, which may be the harder ones. The tests of the method as it's run here weren't blind: the calculation, and our rules for which values count, were refined after results on those cases had been seen, though nothing was fitted to them."}, "values": {"host_band_gap_eV": 1.15, "stable_charges": [0, -1], "transition_levels": [{"charges": "0/-1", "rests_on": "a hydrogen-like model with r²SCAN's band mass", "above_valence_band_eV": 0.04, "below_conduction_band_eV": 1.11, "kind": "shallow acceptor"}]}}}, "agreement": "The functionals r²SCAN+rVV10, HSE06 and DD-RSH-CAM agree that this defect can turn negative (an acceptor level), and that it is stable at a charge of 0 and −1. A level counts here however deep it is, and needn't dope the crystal. The one level that can be compared is (0/−1): r²SCAN+rVV10, HSE06 and DD-RSH-CAM make it shallow by the same hydrogen-like model, and differ by 1% of the gap. These results aren't independent: the hybrids start from r²SCAN+rVV10's structures and spins, or from each other's, and try no other charge, and r²SCAN+rVV10 takes HSE06's band edges.", "formation_energy_from_the_elements_in_mid_gap": {"about": "The guest comes from its element at 0 K, and any atom that it replaces returns to its own, so no compound limits their chemical potentials. The Fermi level is in the middle of HSE06's gap, and each method has its own lowest charge there. The elements have r²SCAN's structures and magnetic orders in each method, but for weak moments and moves worth under 0.05 eV, and any change that r²SCAN found in a larger supercell is added in each. Unless it's noted otherwise, the r²SCAN and rev-vdW-DF2 values are VASP's, shifted by our DFT code's difference from it on single points in r²SCAN. The HSE06 value comes from the same code and supercells as its levels, with no dispersion forces. The rev-vdW-DF2 value comes from single points in VASP on r²SCAN's structures and spins, at each charge within 0.5 eV of the lowest in r²SCAN. HSE06's and rev-vdW-DF2's formation energies haven't been checked against measurements.", "r²SCAN+rVV10": {"program": "VASP, shifted towards our DFT code", "charge": -1, "energy_eV": -0.11}, "HSE06": {"program": "our DFT code", "charge": -1, "energy_eV": -0.05, "by_charge_with_fermi_level_at_valence_band_top_eV": {"−1": 0.46}}, "rev-vdW-DF2": {"program": "VASP, shifted towards our DFT code", "charge": -1, "energy_eV": -0.28}, "agreement": {"on_the_sign": "too near zero to tell", "spread_eV": 0.23, "spread_as_percent_of_the_mean_size": 157}}, "explaining_quantities": {"about": "These are for the first supercell, and the charges that came out stable, except those whose energy is only an estimate. Each functional relaxes from the last one's structure, and stops once it's predicted to gain under 8 meV more (16 in r²SCAN, after its first step), so distances may be a few hundredths of an Å off its own minimum, or still the last one's. One k-point can split bonds that should be equal, by as much as 6% for a soft centre in a narrow gap, and so a splitting of that size doesn't show a real distortion. A guest's move off its site may be false too. Orbitals are Kohn–Sham ones at the supercell's one k-point, which misses the band edges, and count from that functional's own valence-band top with no correction for the cell's charge, so they aren't transition levels. The nearest atoms needn't all be bonded.", "host_band_edges_on_r²SCAN+rVV10's_structure_with_the_mean_potentials_aligned": {"r²SCAN+rVV10": {"valence_band_top_eV": 0.0, "conduction_band_bottom_eV": 0.74}, "HSE06": {"valence_band_top_eV": -0.17, "conduction_band_bottom_eV": 0.87}}, "host_static_permittivity_in_r²SCAN_principal_values": [13.6, 13.6, 13.6], "r²SCAN+rVV10": {"moments_and_shares": "within VASP's atomic spheres", "nearest_atoms_of_the_replaced_atom_Å": {"As": [2.62, 2.62, 2.62, 2.63]}, "by_charge": {"-1": {"no_atom_moved_in_this_functional": true, "nearest_atoms_Å": {"As": [2.56, 2.56, 2.57, 2.57]}, "guest_off_its_site_Å": 0.01, "largest_move_of_a_host_atom_Å": 0.08, "the_cell's_moment_μB": 0, "highest_filled_orbital": {"eV": -0.36, "percent_on_the_guest": 1}, "lowest_empty_orbital": {"eV": 2.15, "percent_on_the_guest": 0}}}}, "HSE06": {"moments_and_shares": "Hirshfeld's and Voronoi's, in our DFT code", "nearest_atoms_of_the_replaced_atom_Å": {"As": [2.62, 2.62, 2.62, 2.63]}, "by_charge": {"-1": {"nearest_atoms_Å": {"As": [2.58, 2.58, 2.58, 2.58]}, "guest_off_its_site_Å": 0.01, "largest_move_of_a_host_atom_Å": 0.06, "the_cell's_moment_μB": 0, "highest_filled_orbital": {"eV": -0.41, "percent_on_the_guest": 3}, "lowest_empty_orbital": {"eV": 2.5, "percent_on_the_guest": 1}}}}, "DD-RSH-CAM": {"moments_and_shares": "Hirshfeld's and Voronoi's, in our DFT code", "nearest_atoms_of_the_replaced_atom_Å": {"As": [2.62, 2.62, 2.62, 2.63]}, "by_charge": {"-1": {"no_atom_moved_in_this_functional": true, "nearest_atoms_Å": {"As": [2.56, 2.56, 2.57, 2.57]}, "guest_off_its_site_Å": 0.01, "largest_move_of_a_host_atom_Å": 0.08, "the_cell's_moment_μB": 0, "highest_filled_orbital": {"eV": -0.4, "percent_on_the_guest": 3}, "lowest_empty_orbital": {"eV": 2.53, "percent_on_the_guest": 1}}}}}, "structure": {"host": {"relaxed_in": "r²SCAN+rVV10", "relaxed_by": "our DFT code", "cell": {"a": 5.973}, "sites": [["In", "3c", 0, 0.5, 0.5], ["Al", "1a", 0, 0, 0], ["As", "4e", 0.2392, 0.2392, 0.2392]], "starting_structure": "an ordered model of a disordered alloy, made by putting other elements into a structure from the Materials Project or the Crystallography Open Database and relaxing it with the learned potential PET-OMat"}, "defect_in_r²SCAN+rVV10": {"supercell_vectors_Å": [[-5.973, -5.973, 5.973], [-5.973, 5.973, 5.973], [-5.973, 0.0, -11.945]], "the_16_nearest_atoms_from_the_guest_by_charge_Å": {"-1": [["As", -1.37, 1.52, -1.54], ["As", 1.37, 1.53, 1.53], ["As", -1.36, -1.55, 1.53], ["As", 1.36, -1.54, -1.53], ["In", -2.95, 2.95, -0.04], ["In", 2.96, 2.96, 0.03], ["In", 2.95, 0.02, 2.96], ["In", -2.95, -0.05, 2.97], ["In", 2.95, -0.05, -2.97], ["In", -2.95, 0.02, -2.97], ["In", -2.95, -2.98, 0.04], ["In", 2.96, -2.98, -0.04], ["Al", 0.02, 2.98, 2.98], ["Al", -0.02, 2.97, -2.99], ["Al", -0.04, -3.0, 2.98], ["Al", 0.04, -3.0, -2.99]]}}}, "notes": {"on all the methods": ["Charges from +1 to −1 were calculated, in a supercell of 48 atoms whose images lie 10.3 Å apart. There, at one mean-value k-point, away from Γ, VASP relaxed 14 defect structures with PBEsol, and then, with r²SCAN+rVV10, the best at each charge that the defect held. A relaxation stops, often at its first step in the second functional, once it is predicted to gain under 4 meV more in the first or 8 meV in the second (16 after its first step), and that gain is counted. One that runs out of steps may have up to 50 meV left. The size correction (after Kumagai and Oba) uses a static permittivity of 13.6. Of the structures in PBEsol, 4 began from random distortions, at a charge of −1. Where PBEsol left other forms near the best there, the lowest few were relaxed in r²SCAN+rVV10 too. That stage found no clearly lower state that is counted.", "Only the nearest neighbours are listed, so longer bonds may be left out.", "Every value leaves out spin–orbit coupling, which in r²SCAN+rVV10 narrows the host's gap by 0.10 eV (14%).", "The host was relaxed with its symmetry kept. On a coarser k-mesh that both codes took, VASP's gap with the supercell's PAW files differs from our DFT code's in HSE06 by −0.013 eV (−1.3%), and in DD-RSH-CAM by −0.074 eV (−6.4%). The conduction-band bottom is set by our DFT code's gap, so depths below it from VASP's cells would change by as much against VASP's own.", "DD-RSH-CAM's share of exact exchange comes from the electronic permittivity in r²SCAN, and wasn't made self-consistent. Fitted to the screening in the random-phase approximation on r²SCAN's bands, its inverse range is 1.17 Å⁻¹.", "The search can still miss a lower structure. In 91 settled defects of a random sample, twelve further random starting structures at each charge that they held lowered the least energy at some Fermi level by over 0.1 eV in 11, in r²SCAN's first supercell. The median of those falls was 0.4 eV (17% of the gap), and the largest 1.9 eV. Counting unstable charges too, 27 of 424 states fell by over 0.1 eV. This record's values include no such further random structures.", "To scale any error here, 0.1 eV is 9.6% of this crystal's gap in HSE06. The tests and other runs of ours that the methods' notes cite mostly used earlier builds of the programs."], "on r²SCAN+rVV10": ["Aligned by the mean electrostatic potential, HSE06's valence-band top lies 0.17 eV below r²SCAN+rVV10's, and its conduction-band bottom 0.13 eV above r²SCAN+rVV10's, whose gap is 0.74 eV with the supercell's settings. Unless it is said below, a deep level stays put while those edges move, so its depth changes by that edge's shift.", "With r²SCAN+rVV10, VASP also relaxed the states that are stable or nearly so in a larger supercell, of 96 atoms whose images lie 14.6 Å apart, and corrected them likewise. That changed their energies by −0.02 eV at −1. In that cell they and the perfect crystal were last relaxed with four k-points in place of one, which by itself changed their energies by up to 0.01 eV. The results include those changes, while the structures are the first cell's. Any other charge takes the change of the nearest one that was repeated. Counting from the valence-band top, the first cell alone gave (0/−1) shallow, about 0.043 eV from the valence-band top by a hydrogen-like model.", "The level (0/−1) is shallow: no deeper state of its hole was found by a search that began in PBEsol, and a hydrogen-like model with a calculated band mass of 0.59 free-electron masses binds it by roughly 0.043 eV.", "At a charge of −1, it has 4 As at 2.57 Å, where In had 4 As at 2.63 Å.", "These energies put the crystal 8 meV per atom above its competing phases of other formulas, which is within the functional's error, so it is taken as level with them, which narrows the chemical potentials' range or fixes them.", "With the Fermi level at the valence-band top, the formation energy is 2.26 eV at a charge of +1. By these runs that charge is never stable, and in a larger cell the defect may not keep it.", "With the Fermi level less than 0.03 eV below the conduction-band bottom its energy is below zero, so it would form until it had pushed the Fermi level back.", "The chemical potentials rest on energies at 0 K in r²SCAN+rVV10, by our DFT code, of the elements, the host and any competing phases, each relaxed within its symmetry and searched for lower magnetic states in small cells. Those phases were picked from lists of known and predicted crystals by earlier calculations and learned potentials' estimates, so one may have been missed. Unmeasured cells that seem to be only the host with a little of the guest weren't counted."], "on HSE06": ["Our DFT code then relaxed the perfect cell and three of the defect's structures in HSE06, on the same lattice but without dispersion forces. The perfect cell's atoms hardly moved. The valence-band top and the gap of 1.04 eV are HSE06's by our DFT code for the crystal's own cell, whose atoms were relaxed likewise, but on a k-mesh and with its symmetry kept. That hardly changed the gap.", "At each structure's end our DFT code searched for a lower electronic state, with the net spin free. The atoms were held in that search, so it can miss a state that is lower only once they have moved. For the states that count it found none more than 0.03 eV lower.", "With r²SCAN+rVV10, VASP also relaxed the states that are stable or nearly so in a larger supercell, of 96 atoms whose images lie 14.6 Å apart, and corrected them likewise. That changed their energies by −0.02 eV at −1. In that cell they and the perfect crystal were last relaxed with four k-points in place of one, which by itself changed their energies by up to 0.01 eV. HSE06 wasn't run in that cell, and its energies at those charges are given the same changes. Any other charge takes the change of the nearest one that was repeated.", "As the Fermi level rises through the gap, the defect's charge goes from 0 to −1. (0/−1) is shallow: no deeper state of its hole was found, and a hydrogen-like model with a calculated band mass of 0.59 free-electron masses binds it by roughly 0.043 eV. No positive state was found to be stable in the gap.", "Counting from the valence-band top, the study from r²SCAN+rVV10's energies, in the same gap, has (0/−1) shallow, about 0.043 eV from the valence-band top by a hydrogen-like model.", "At a charge of −1, it has 4 As at 2.58 Å, where In had 4 As at 2.63 Å.", "In HSE06 some of the charge is in a band at a charge of 0, so that state is left out.", "The defect's own relaxation in HSE06 gained 0.04 eV at +1 and 0.01 eV at −1.", "These further numbers aren't settled. A state at a charge of 0 isn't counted, since some of the charge is in a band. If it is counted, then by HSE06's own states, at +1, 0 and −1, (0/−1) lies 0.21 eV inside the valence band. The energy of so spread a hole depends on the cell. At its one k-point, the perfect crystal's highest filled level lies 0.51 eV below the valence-band top, and the hole gains up to 0.10 eV by exchange with itself.", "A shallow level's depth isn't the hybrid's own, since the model takes the mass and permittivity that the study in r²SCAN used."], "on DD-RSH-CAM": ["Our DFT code then relaxed the perfect cell and three of the defect's structures in DD-RSH-CAM, on the same lattice but without dispersion forces. The perfect cell's atoms hardly moved. The valence-band top and the gap of 1.15 eV are DD-RSH-CAM's by our DFT code for the crystal's own cell, whose atoms were relaxed likewise, but on a k-mesh and with its symmetry kept. That hardly changed the gap. DD-RSH-CAM's share of exact exchange falls from 100% at short range to 9% at long range, which is the inverse of the crystal's electronic permittivity, and is half way between at 0.4 Å.", "At each structure's end our DFT code searched for a lower electronic state, with the net spin free. The atoms were held in that search, so it can miss a state that is lower only once they have moved. For the states that count it found none more than 0.03 eV lower.", "With r²SCAN+rVV10, VASP also relaxed the states that are stable or nearly so in a larger supercell, of 96 atoms whose images lie 14.6 Å apart, and corrected them likewise. That changed their energies by −0.02 eV at −1. In that cell they and the perfect crystal were last relaxed with four k-points in place of one, which by itself changed their energies by up to 0.01 eV. DD-RSH-CAM wasn't run in that cell, and its energies at those charges are given the same changes. Any other charge takes the change of the nearest one that was repeated.", "As the Fermi level rises through the gap, the defect's charge goes from 0 to −1. (0/−1) is shallow: no deeper state of its hole was found, and a hydrogen-like model with a calculated band mass of 0.59 free-electron masses binds it by roughly 0.043 eV. No positive state was found to be stable in the gap.", "Counting from the valence-band top, the study from r²SCAN+rVV10's energies, in HSE06's gap of 1.0 eV, has (0/−1) shallow, about 0.043 eV from the valence-band top by a hydrogen-like model.", "At a charge of −1, it has 4 As at 2.57 Å, where In had 4 As at 2.63 Å.", "In DD-RSH-CAM some of the charge is in a band at a charge of 0, so that state is left out.", "The defect's own relaxation in DD-RSH-CAM gained 0.01 eV at +1 and 0.00 eV at −1.", "These further numbers aren't settled. A state at a charge of 0 isn't counted, since some of the charge is in a band. If it is counted, then by DD-RSH-CAM's own states, at +1, 0 and −1, (0/−1) lies 0.13 eV inside the valence band. The energy of so spread a hole depends on the cell. At its one k-point, the perfect crystal's highest filled level lies 0.50 eV below the valence-band top, and the hole gains up to 0.16 eV by exchange with itself.", "A shallow level's depth isn't the hybrid's own, since the model takes the mass and permittivity that the study in r²SCAN used."]}, "run_times": ["HSE06 single point, with a search for lower states, in our DFT code (48 atoms): 138 s on 8 vCPUs (AMD EPYC).", "HSE06 relaxation, with a search for lower states, in our DFT code, 4 runs (48 atoms): 60 to 549 s each on 8 vCPUs (AMD EPYC, Intel Xeon).", "HSE06 band edges of the host in our DFT code (8 atoms): 7 s on 16 vCPUs (AMD EPYC).", "HSE06 relaxation of the host's own cell in our DFT code (8 atoms): 22 s on 8 vCPUs (Intel Xeon).", "HSE06 band edges of the host in our DFT code (8 atoms): 18 s on 8 vCPUs (AMD EPYC).", "DD-RSH-CAM single point, with a search for lower states, in our DFT code (48 atoms): 179 s on 8 vCPUs (AMD EPYC).", "DD-RSH-CAM relaxation, with a search for lower states, in our DFT code, 4 runs (48 atoms): 82 to 618 s each on 8 vCPUs (AMD EPYC, Intel Xeon).", "DD-RSH-CAM band edges of the host in our DFT code (8 atoms): 8 s on 16 vCPUs (AMD EPYC).", "DD-RSH-CAM relaxation of the host's own cell in our DFT code (8 atoms): 57 s on 8 vCPUs (Intel Xeon).", "DD-RSH-CAM band edges of the host in our DFT code (8 atoms): 63 s on 8 vCPUs (Intel Xeon).", "HSE06 single point of a reference in our DFT code, 2 runs (1 to 2 atoms): 15 to 17 s each on 8 vCPUs (AMD EPYC).", "r²SCAN+rVV10 single point, with a search for lower states, in our DFT code, 2 runs (48 atoms): 31 to 40 s each on 8 vCPUs (AMD EPYC).", "r²SCAN+rVV10 single point of a reference in our DFT code, 2 runs (1 to 2 atoms): 3 to 4 s each on 8 vCPUs (AMD EPYC)."]}